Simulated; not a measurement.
{"formula": "LaYNi3", "space_group": "Cmcm", "property": "Bader charges", "method": {"name": "r²SCAN, with Bader's analysis of the density", "program": "our DFT code", "known_error": "In our tests on over 100 crystals, our DFT code's and VASP's mean charges of an element differed by 0.01 e in the median, and by about 0.3 e at most, in perchlorates, where our DFT code's match a calculation with all the electrons."}, "notes": ["Sites are numbered by element in the order of the structure's list, and are given only where an element's atoms differ by 0.05 e or more.", "A Bader charge is not an oxidation state: in a salt it's usually smaller, and in an alloy it also counts how the atoms share the space.", "Our own script averages the atoms' charges, and gives any maximum of the density on a bond between two like atoms of a non-metal or metalloid to those atoms.", "Electrons between the atoms, as in an electride, count as an atom's unless the density has a maximum there."], "caution": "The crystal's structure or ground state is in some doubt; see the notes after the results.", "structure": {"cell": {"a": 3.997, "b": 24.258, "c": 4.01}, "sites": [["La", "4c", 0, 0.0721, 0.25], ["Y", "4c", 0, 0.7954, 0.25], ["Ni", "4c", 0, 0.3773, 0.25], ["Ni", "4c", 0, 0.4744, 0.25], ["Ni", "4c", 0, 0.6753, 0.25]], "relaxed_in": "r²SCAN", "starting_structure": "a calculated one from the Alexandria database"}, "values": {"mean_charges_e": {"La": 1.4, "Y": 1.51, "Ni": -0.97}, "charges_of_unlike_sites_e": {"Ni1": -0.85, "Ni2": -0.73, "Ni3": -1.33}, "mean_basin_volumes_Å3": {"La": 21.6, "Y": 17.0, "Ni": 19.5}}, "ground_state": {"method": "r²SCAN", "program": "our DFT code", "energy_above_hull_meV_per_atom": 23, "magnetic_order": "antiferromagnetic", "kind_of_order_is_decided_in_this_method": false}, "notes_on_the_results": {"notes": ["The remaining notes are on the crystal's structure and ground state.", "The magnetic order is undecided, since the lowest states are too close to rank with confidence. Only some starts reach its moments, and DFT often gives such a metal moments that the real one lacks, so this one's may not be real."]}, "run_times": {"this_property": ["Our DFT code, r²SCAN single point with Bader charges (20 atoms, 264 k-points, spin-polarised): 2.1 min on 16 vCPUs (AMD EPYC)."]}}